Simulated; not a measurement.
{"formula": "Pt2AuZn3", "space_group": "P4/mmm", "property": "electric field gradients and quadrupole couplings", "method": {"name": "r²SCAN", "program": "dft", "known_error": "These runs use's own PAW data, which differ from the ground state's."}, "notes": ["The gradients are for atoms at rest. Vzz is the tensor's principal value of largest size. A coupling is the size of eQVzz/h, for the isotope's tabulated quadrupole moment Q (Stone, IAEA, INDC(NDS)-0833, 2021). A site's number counts its element's sites in the structure's order.", "Spin–orbit coupling is left out, which can move the gradients at and beside Pt and Au. In our tests it moved some heavy elements' by next to nothing, and Bi's in Bi₂Se₃ by over half.", "We haven't compared a gradient at Pt with measurement, so the known error doesn't cover it."], "caution": "Some of these results are doubtful; see the notes after them.", "values": {"sites": {"Pt": {"Vzz_1e21_V_per_m2": 16.1, "asymmetry": 0.0}, "Au": {"Vzz_1e21_V_per_m2": 11.1, "asymmetry": 0.0, "Vzz_axis": "along c", "isotope": "197Au", "quadrupole_coupling_size_MHz": 146, "highest_NQR_line_MHz": 73.2}, "Zn1": {"Vzz_1e21_V_per_m2": -1.76, "asymmetry": 0.0, "isotope": "67Zn", "quadrupole_coupling_size_MHz": 5.18, "highest_NQR_line_MHz": 1.55}, "Zn2": {"Vzz_1e21_V_per_m2": -1.25, "asymmetry": 0.0, "isotope": "67Zn", "quadrupole_coupling_size_MHz": 3.68, "highest_NQR_line_MHz": 1.11}}}, "structure": {"cell": {"a": 2.865, "c": 10.721}, "sites": [["Pt", "2g", 0, 0, 0.3377], ["Au", "1a", 0, 0, 0], ["Zn", "1d", 0.5, 0.5, 0.5], ["Zn", "2h", 0.5, 0.5, 0.1797]], "relaxed_in": "r²SCAN", "starting_structure": "a calculated one from the Alexandria database"}, "ground_state": {"method": "r²SCAN", "program": "dft", "energy_above_hull_meV_per_atom": 8, "magnetic_order": "none"}, "notes_on_the_results": {"notes": ["By Löwdin's projections in the DFT code, Au's d orbitals hold 9.77 electrons, and dxy + dx²−y² − (dxz + dyz)/2 − dz² is −0.02, with z along the axis of Vzz. These counts move charge from anions to cations, so they compare only between sites with like neighbours, and to about 0.03 electron. A positive imbalance makes Vzz more positive, but uneven p orbitals, which aren't counted, often outweigh it.", "The gradient at Pt is what is left of large parts that cancel.", "The gradient at Au is less sure than the known error says. Those of linear gold(I) were 11 to 38% too small, and those of square-planar gold(III) up to 1.9 mm/s off, most of all where the measured one is near zero.", "At Pt, Zn1 and Zn2, a coarser mesh of k-points may change the gradient by up to a quarter, or by 0.04 × 10²¹ V/m² where it is small."]}, "run_times": {"this_property": ["r²SCAN single point with electric field gradients (6 atoms, 4,410 k-points): 56 s on 4 vCPUs (Intel Xeon).", "r²SCAN single point with electric field gradients on a coarser k-mesh as a check (6 atoms, 2,048 k-points): 11 s on 4 vCPUs (Intel Xeon).", "r²SCAN single point (6 atoms, 972 k-points): 19 s on 4 vCPUs (AMD EPYC).", "Together these used 5.7 vCPU-minutes."]}}